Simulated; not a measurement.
{"material": "amorphous Ta₀.₉Be₀.₁O₂.₃₅ on monolayer MoS₂", "family": "amorphous insulators on monolayer channels", "design": {"channel": "MoS2", "host": "Ta", "guest": "Be", "share": 0.1, "nitrogen": 0}, "what": "one cell of amorphous Ta₀.₉Be₀.₁O₂.₃₅", "formula": "Be3Ta26O68", "method": "Quenched from the melt with the learned potential PET-MAD, which also gave the vibrations, and relaxed with its cell in r²SCAN (our DFT code). The gap with vibrations is from one snapshot, so its difference from the gap at rest is noisy. A gap is at Γ. It passes over one filled level for every 20 anions, and up to as many empty ones that are spread over fewer than ten atoms. The optical permittivity is from r²SCAN in VASP.", "check_against_measurements": {"summary": "This method failed its check, against 20 barriers for holes by photoemission on MoS₂ and WS₂ of one or more layers. A change of insulator was 1.31 eV off (root mean square), where 0.5 was allowed and predicting no change gives 1.28. The values were 1.0 eV off, and the worst, one each of TiO₂ and ZnO, 2.5 eV. Three changes of channel on silica were 0.95 eV off, against 0.57. Six conduction edges by internal photoemission were from 0.4 eV too low to 1.4 eV too high. These figures are from before hydrogen was tethered to the anions in the melt. The channel's gap, which the barrier for electrons subtracts, is unchecked, as are the density, the permittivity and the bonds.", "properties": {}}, "caveats": ["By our own rule, a cell is partly crystallised if its cations' strongest Bragg peak is over half a perfect crystal's. Glassy ones have 0.15 to 0.4 of it, and some lie between.", "The hybrid's gaps of these glasses can miss those of real films by about 2 eV either way. Silica's is 9.9 eV against a measured 8.9 (Afanas'ev and Stesmans, 2000)."], "quench_ps": 13.8, "partly_crystallised": false, "density_g_cm3": 6.526, "optical_permittivity_zz": 3.636, "gap_ev": {"r2scan": 4.034, "hse06": 5.094, "dielectric_dependent_pbe0": 6.095, "dielectric_dependent_pbe0_with_vibrations": 5.636}, "cations": {"Be": {"anions_around": 3.333, "median_bond_angstrom": 1.566}, "Ta": {"anions_around": 5.577, "median_bond_angstrom": 1.945}}, "largest_force_left_ev_angstrom": 0.048, "structure_from_learned_potential": {"lattice_angstrom": [[11.412, 0.0, 0.0], [0.0, 11.412, 0.0], [0.0, 0.0, 11.412]], "sites_fractional": [["O", 0.4496, 0.9742, 0.8994], ["O", 0.3344, 0.8605, 0.0825], ["O", 0.0987, 0.7447, 0.4367], ["O", 0.6069, 0.8938, 0.0677], ["Ta", 0.4608, 0.623, 0.4542], ["O", 0.3802, 0.7594, 0.8439], ["O", 0.7062, 0.3516, 0.6543], ["Ta", 0.4517, 0.1058, 0.3758], ["Ta", 0.9841, 0.6267, 0.9625], ["O", 0.0304, 0.6744, 0.1359], ["O", 0.8175, 0.2484, 0.0421], ["Ta", 0.1485, 0.1341, 0.5134], ["O", 0.7414, 0.9827, 0.5172], ["O", 0.2798, 0.2187, 0.1155], ["O", 0.732, 0.4281, 0.9052], ["Be", 0.8111, 0.2748, 0.6972], ["O", 0.3002, 0.5471, 0.4633], ["O", 0.0342, 0.2041, 0.1104], ["Ta", 0.1539, 0.3017, 0.0681], ["O", 0.0058, 0.5437, 0.3229], ["O", 0.3692, 0.4265, 0.1775], ["O", 0.7806, 0.0066, 0.9872], ["Ta", 0.211, 0.7613, 0.1222], ["O", 0.5203, 0.53, 0.573], ["Ta", 0.5132, 0.8618, 0.8037], ["Ta", 0.4498, 0.2951, 0.1208], ["O", 0.9711, 0.9597, 0.6818], ["O", 0.8325, 0.6741, 0.9084], ["Ta", 0.7609, 0.4115, 0.08], ["O", 0.4775, 0.8185, 0.6448], ["O", 0.357, 0.7679, 0.4345], ["O", 0.5906, 0.7369, 0.4559], ["O", 0.9667, 0.8455, 0.995], ["Be", 0.0199, 0.5343, 0.1836], ["Ta", 0.2461, 0.411, 0.5386], ["Ta", 0.754, 0.8419, 0.9797], ["O", 0.6309, 0.9572, 0.7142], ["O", 0.6947, 0.5528, 0.1489], ["Ta", 0.6051, 0.8731, 0.5434], ["O", 0.0303, 0.5126, 0.862], ["O", 0.1603, 0.6944, 0.9726], ["Ta", 0.0167, 0.9162, 0.8382], ["Ta", 0.9506, 0.8435, 0.1818], ["Ta", 0.558, 0.3319, 0.5504], ["Ta", 0.0755, 0.3543, 0.7497], ["O", 0.9956, 0.0676, 0.912], ["O", 0.7882, 0.5994, 0.3973], ["O", 0.3974, 0.3395, 0.5148], ["O", 0.0169, 0.7342, 0.7977], ["O", 0.8325, 0.8725, 0.815], ["O", 0.2728, 0.5558, 0.8275], ["O", 0.9207, 0.5013, 0.0718], ["O", 0.5994, 0.3552, 0.0862], ["O", 0.7637, 0.7986, 0.6219], ["O", 0.9083, 0.7931, 0.3323], ["Ta", 0.2305, 0.7164, 0.8141], ["Ta", 0.4685, 0.9767, 0.0776], ["O", 0.9165, 0.0054, 0.1758], ["O", 0.7864, 0.3802, 0.2438], ["Ta", 0.3847, 0.4293, 0.8205], ["O", 0.5119, 0.3525, 0.7291], ["O", 0.7404, 0.5858, 0.7133], ["O", 0.483, 0.2338, 0.2741], ["O", 0.1195, 0.8683, 0.2072], ["O", 0.1716, 0.2991, 0.4502], ["O", 0.3838, 0.3473, 0.9554], ["O", 0.2996, 0.1164, 0.4193], ["O", 0.1403, 0.4527, 0.1477], ["O", 0.6419, 0.3885, 0.4229], ["O", 0.4901, 0.1362, 0.0566], ["O", 0.5142, 0.5387, 0.8411], ["O", 0.8003, 0.1431, 0.7027], ["O", 0.176, 0.8879, 0.8337], ["O", 0.8015, 0.7821, 0.1253], ["O", 0.1399, 0.3103, 0.9049], ["O", 0.2795, 0.3634, 0.7053], ["Ta", 0.8533, 0.7053, 0.7201], ["Ta", 0.2228, 0.8108, 0.513], ["O", 0.0235, 0.0995, 0.4363], ["O", 0.1056, 0.2117, 0.661], ["O", 0.2227, 0.7213, 0.6484], ["Ta", 0.6916, 0.5035, 0.3097], ["O", 0.1031, 0.4585, 0.623], ["Ta", 0.9017, 0.1105, 0.0443], ["Ta", 0.8004, 0.9886, 0.6689], ["O", 0.5097, 0.9669, 0.4565], ["Be", 0.266, 0.5055, 0.1882], ["O", 0.9186, 0.3347, 0.747], ["O", 0.6306, 0.7778, 0.8786], ["O", 0.271, 0.6404, 0.2055], ["O", 0.526, 0.5576, 0.3227], ["Ta", 0.6483, 0.4657, 0.7755], ["O", 0.4488, 0.0031, 0.2422], ["O", 0.1996, 0.967, 0.5518], ["O", 0.9387, 0.6463, 0.5891], ["Ta", 0.9485, 0.6564, 0.4204], ["O", 0.5552, 0.1783, 0.4999]]}, "structure_after_r2scan": {"lattice_angstrom": [[11.511, 0.118, 0.071], [0.118, 11.215, -0.282], [0.071, -0.282, 11.481]], "sites_fractional": [["O", 0.4638, 0.9602, 0.8965], ["O", 0.3302, 0.8648, 0.0796], ["O", 0.1024, 0.7395, 0.4184], ["O", 0.6051, 0.881, 0.0641], ["Ta", 0.4739, 0.6326, 0.49], ["O", 0.372, 0.7665, 0.8096], ["O", 0.7104, 0.346, 0.66], ["Ta", 0.4593, 0.1048, 0.3739], ["Ta", 0.9814, 0.6319, 0.9642], ["O", 0.0283, 0.6801, 0.1338], ["O", 0.8073, 0.2563, 0.0383], ["Ta", 0.1529, 0.1378, 0.5026], ["O", 0.7503, 0.979, 0.5154], ["O", 0.2742, 0.2193, 0.1135], ["O", 0.7188, 0.4401, 0.9058], ["Be", 0.8121, 0.2715, 0.7088], ["O", 0.3187, 0.5564, 0.5093], ["O", 0.0249, 0.2077, 0.1126], ["Ta", 0.1467, 0.298, 0.0661], ["O", 0.0009, 0.5416, 0.3124], ["O", 0.3588, 0.4295, 0.1878], ["O", 0.7737, 0.0062, 0.9917], ["Ta", 0.2049, 0.7681, 0.1183], ["O", 0.5479, 0.5275, 0.5938], ["Ta", 0.5197, 0.8466, 0.7891], ["Ta", 0.4426, 0.2971, 0.1255], ["O", 0.9687, 0.9537, 0.6834], ["O", 0.833, 0.6744, 0.9043], ["Ta", 0.7455, 0.4248, 0.0797], ["O", 0.51, 0.7726, 0.6248], ["O", 0.3623, 0.7668, 0.4442], ["O", 0.6053, 0.7359, 0.4294], ["O", 0.9611, 0.8458, 0.9943], ["Be", 0.0123, 0.5384, 0.1749], ["Ta", 0.2596, 0.4101, 0.5554], ["Ta", 0.7523, 0.8389, 0.9789], ["O", 0.6253, 0.9492, 0.7021], ["O", 0.6779, 0.5637, 0.1622], ["Ta", 0.6171, 0.8703, 0.5275], ["O", 0.0355, 0.5093, 0.8677], ["O", 0.1595, 0.6987, 0.9688], ["Ta", 0.0105, 0.9176, 0.8412], ["Ta", 0.942, 0.8522, 0.1865], ["Ta", 0.5731, 0.3294, 0.5509], ["Ta", 0.0766, 0.3511, 0.7545], ["O", 0.9837, 0.0722, 0.9156], ["O", 0.7921, 0.5991, 0.4038], ["O", 0.4117, 0.3384, 0.5223], ["O", 0.0179, 0.7306, 0.7986], ["O", 0.8286, 0.8706, 0.8129], ["O", 0.2737, 0.5582, 0.8174], ["O", 0.9089, 0.5108, 0.0702], ["O", 0.5902, 0.3585, 0.0887], ["O", 0.774, 0.7921, 0.6142], ["O", 0.9047, 0.7991, 0.3343], ["Ta", 0.2214, 0.7181, 0.8057], ["Ta", 0.4675, 0.9695, 0.0742], ["O", 0.8997, 0.0145, 0.1821], ["O", 0.7785, 0.3874, 0.2381], ["Ta", 0.3874, 0.4275, 0.8255], ["O", 0.5168, 0.3507, 0.7346], ["O", 0.754, 0.5794, 0.7098], ["O", 0.4775, 0.2347, 0.2737], ["O", 0.1091, 0.882, 0.1996], ["O", 0.1864, 0.3058, 0.4535], ["O", 0.3809, 0.354, 0.9615], ["O", 0.3068, 0.1119, 0.4139], ["O", 0.1349, 0.4581, 0.1372], ["O", 0.657, 0.3852, 0.4275], ["O", 0.4814, 0.1315, 0.0577], ["O", 0.5074, 0.5477, 0.8428], ["O", 0.7956, 0.1382, 0.7183], ["O", 0.1688, 0.8931, 0.842], ["O", 0.801, 0.7841, 0.1232], ["O", 0.1379, 0.2974, 0.9038], ["O", 0.2858, 0.3502, 0.713], ["Ta", 0.8606, 0.7001, 0.7134], ["Ta", 0.218, 0.807, 0.5059], ["O", 0.0309, 0.1101, 0.4216], ["O", 0.1077, 0.2087, 0.6548], ["O", 0.1998, 0.7316, 0.6446], ["Ta", 0.6857, 0.5101, 0.3203], ["O", 0.1127, 0.4579, 0.637], ["Ta", 0.8904, 0.1171, 0.0499], ["Ta", 0.8003, 0.9825, 0.6706], ["O", 0.5064, 0.9648, 0.4657], ["Be", 0.2555, 0.5119, 0.1863], ["O", 0.921, 0.3316, 0.7514], ["O", 0.6318, 0.7693, 0.869], ["O", 0.2613, 0.649, 0.2033], ["O", 0.5187, 0.5454, 0.3551], ["Ta", 0.6432, 0.4758, 0.7719], ["O", 0.4674, 0.9964, 0.2414], ["O", 0.195, 0.9683, 0.5409], ["O", 0.9523, 0.6424, 0.5823], ["Ta", 0.9493, 0.6587, 0.4152], ["O", 0.5726, 0.1746, 0.4874]]}, "run_times": ["r²SCAN and HSE06 on the channel in our DFT code, 2 runs (3 to 12 atoms): 8 to 30 s each on 16 vCPUs (AMD EPYC, Intel Xeon).", "melt, quench and vibrations of the glass with PET-MAD, 6 runs (97 atoms): 1,395 to 1,918 s each on 4 vCPUs (AMD EPYC).", "r²SCAN relaxation of the glass in our DFT code, 6 runs (97 atoms): 263 to 558 s each on 16 vCPUs (AMD EPYC, Intel Xeon).", "levels of the glass in our DFT code, once with HSE06 and twice with dielectric-dependent PBE0, 6 runs (97 atoms): 185 to 330 s each on 16 vCPUs (AMD EPYC).", "melt and quench of the film with PET-MAD, 16 runs (123 atoms): 1,360 to 2,225 s each on 4 vCPUs (AMD EPYC).", "relaxation of the sheet on the film with PET-MAD and D3, 16 runs (159 atoms): 484 to 1,127 s each on 4 vCPUs (AMD EPYC).", "r²SCAN+rVV10 relaxation of the stack in our DFT code, 16 runs (159 atoms): 62 to 156 s each on 16 vCPUs (AMD EPYC, Intel Xeon)."]}